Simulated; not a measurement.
{"formula": "MgNb2O4", "space_group": "Pbcm", "property": "electronic permittivity and Born charges", "method": {"name": "HSE06 perturbation theory, with the ions held, on the structure from r²SCAN", "program": "dft", "known_error": "In our tests of HSE06 on 19 crystals without moments, the electronic permittivity was typically 2% from the measured one, and at worst 35% too low."}, "notes": ["The indices and the reflectance, at normal incidence, hold well below the gap and above the vibrations, and the polarisability is by Clausius and Mossotti's relation. A single permittivity is a mean over directions, and the single index and the reflectance follow from the mean electronic permittivity. The principal indices are listed lowest first, and the birefringence is their spread.", "Tensors have x along a and y in the plane of a and b, and a Born tensor is that of the atom at its site's listed position, with a row for each direction of the field. An element's sites are numbered in the structure's order.", "The structure's stability wasn't tested in HSE06.", "The remaining notes are on the crystal's structure and ground state.", "The crystal lies 37 meV per atom above another structure of this formula, one from our own calculations in space group Pnnm.", "The gap in r²SCAN is typically 20 to 30% too narrow, by our tests."], "caution": "Some of these results are doubtful; see the notes after them.", "values": {"electronic_permittivity": 7.87, "refractive_index": 2.81, "principal_refractive_indices": [1.855, 3.169, 3.183], "birefringence": 1.328, "reflectance_below_the_gap": 0.225, "electronic_polarisability_Å3_per_formula_unit": 13.2, "electronic_permittivity_tensor": [[10.1, 0, 0], [0, 3.44, 0], [0, 0, 10.0]], "born_charges_e": [{"site": "Mg", "mean": 2.47, "tensor": [[1.98, 0.01, 0], [0.01, 3.41, 0], [0, 0, 2.03]]}, {"site": "Nb1", "mean": 2.18, "tensor": [[2.49, 0, 0], [0, 1.41, -0.03], [0, -0.03, 2.64]]}, {"site": "Nb2", "mean": 2.37, "tensor": [[2.91, 0.22, 0], [0.08, 1.48, 0], [0, 0, 2.72]]}, {"site": "O1", "mean": -1.67, "tensor": [[-1.91, 0.33, 0], [0.15, -1.41, 0], [0, 0, -1.69]]}, {"site": "O2", "mean": -1.75, "tensor": [[-2.07, -0.21, 0], [-0.17, -1.43, 0], [0, 0, -1.73]]}, {"site": "O3", "mean": -1.8, "tensor": [[-1.69, -0.04, 0.09], [0.01, -1.72, 0.05], [0.14, 0.05, -1.99]]}]}, "structure": {"cell": {"a": 4.997, "b": 11.007, "c": 5.773}, "sites": [["Mg", "4d", 0.1876, 0.0034, 0.25], ["Nb", "4c", 0.344, 0.25, 0], ["Nb", "4d", 0.1603, 0.7443, 0.25], ["O", "4d", 0.477, 0.866, 0.25], ["O", "4d", 0.4948, 0.1298, 0.25], ["O", "8e", 0.0082, 0.1267, 0.5032]], "relaxed_in": "r²SCAN", "starting_structure": "a guess, made by putting other elements into another crystal's structure, and relaxing or resizing it with learned potentials"}, "ground_state": {"method": "r²SCAN", "program": "dft", "energy_above_hull_meV_per_atom": 37, "magnetic_order": "none"}, "notes_on_the_results": {"notes": ["Where the gap without exact exchange is narrow or closed, as it is here, HSE06's electronic permittivity can be far off."]}, "run_times": {"this_property": ["HSE06 single point (28 atoms, 18 k-points): 19 s on 16 vCPUs (AMD EPYC).", "HSE06 DFPT permittivity and Born charges with their ground state (28 atoms, 18 k-points, further k-points of its own for the field's response): 3.3 min on 16 vCPUs (AMD EPYC).", "Together these used 58 vCPU-minutes."]}}